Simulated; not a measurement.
{"material": "amorphous Ta₁O₂.₁₄N₀.₂₄ on monolayer MoS₂", "family": "amorphous insulators on monolayer channels", "design": {"channel": "MoS2", "host": "Ta", "guest": null, "share": 0.3, "nitrogen": 0.1}, "what": "one periodic stack of amorphous Ta₁O₂.₁₄N₀.₂₄ and monolayer MoS₂, with two interfaces", "formula": "Mo12Ta32H8N8O72S24", "method": "A stack is periodic, with one perfect trigonal prismatic sheet of 12 formula units between the two faces of a film of the insulator. The film was melted and quenched alone by the learned potential PET-MAD, with every mass set to 25 u, and four hydrogens on each face, which extra anions balance (two H₂O in an oxide). Restraints kept it within 21 Å, the anions apart, and each hydrogen on an anion near its face. That potential, with D3's dispersion, laid the sheet on the film and set the stack's height. Then r²SCAN+rVV10 relaxed its atoms for up to about eight steps at Γ, and r²SCAN at one other k-point lined up the sheet and the film's middle by the potentials at their atoms. The insulator's edges are medians over 6 cells of the glass alone, which PET-MAD quenched and r²SCAN relaxed. They are from PBE0 with 1/ε∞ of exact exchange, in one snapshot of PET-MAD's zero-point and 300 K vibrations. The sheet is cut from the 2H crystal, as r²SCAN+rVV10 relaxes that. Its edges are the free sheet's in HSE06, each moved as spin–orbit coupling moves r²SCAN's. The code is our DFT code, but for the crystal, the spin–orbit shifts and the glass's ε∞, which are VASP's.", "check_against_measurements": {"summary": "This method failed its check, against 20 barriers for holes by photoemission on MoS₂ and WS₂ of one or more layers. A change of insulator was 1.31 eV off (root mean square), where 0.5 was allowed and predicting no change gives 1.28. The values were 1.0 eV off, and the worst, one each of TiO₂ and ZnO, 2.5 eV. Three changes of channel on silica were 0.95 eV off, against 0.57. Six conduction edges by internal photoemission were from 0.4 eV too low to 1.4 eV too high. These figures are from before hydrogen was tethered to the anions in the melt. The channel's gap, which the barrier for electrons subtracts, is unchecked, as are the density, the permittivity and the bonds.", "properties": {}}, "caveats": ["The barriers rest on the dipoles of the film's faces, which the potential and the assumed amount of hydrogen set, and the standard errors leave that out. The potential feels no long-range field, and nothing keeps a film unpolarised. So a stack's barriers are for the film's middle, between faces whose own can differ by 2 eV. An insulator that is grown on a sheet may meet it quite differently, and its screening of the sheet's gap isn't included.", "A stack has a gap if r²SCAN gives it over 0.3 eV at its one k-point. The others are averaged in, and the mean is unsound if they are the majority.", "By our own rule, a cell is partly crystallised if its cations' strongest Bragg peak is over half a perfect crystal's. Glassy ones have 0.15 to 0.4 of it, and some lie between.", "The hybrid's gaps of these glasses can miss those of real films by about 2 eV either way. Silica's is 9.9 eV against a measured 8.9 (Afanas'ev and Stesmans, 2000).", "The quick quench leaves defects in some films, such as molecules of water, or silicon with under four anions."], "this_stack": {"electron_barrier_ev": 0.002, "hole_barrier_ev": 2.687, "r2scan_gap_at_one_k_point_ev": 1.243}, "mean_of_all_stacks": {"electron_barrier_ev": 0.907, "hole_barrier_ev": 1.786, "percent_with_a_gap": 100.0}, "partly_crystallised": false, "strongest_bragg_peak_of_the_cations": 0.299, "closest_pair_across_without_hydrogen": {"atoms": "S–O", "angstrom": 3.01}, "hydrogens_on_no_anion": 0, "oxygens_with_two_or_more_hydrogens": 3, "quench_ps": 14.7, "structure_from_learned_potential": {"lattice_angstrom": [[11.0, 0.0, 0.0], [-5.5, 9.526, 0.0], [0.0, 0.0, 24.493]], "sites_fractional": [["Mo", 0.1838, 0.6913, 0.0504], ["S", 0.8504, 0.3567, 0.9868], ["S", 0.8495, 0.3569, 0.1135], ["Mo", 0.3509, 0.0242, 0.0506], ["S", 0.0173, 0.6903, 0.9866], ["S", 0.0163, 0.6907, 0.1135], ["Mo", 0.1842, 0.1908, 0.0505], ["S", 0.8505, 0.8573, 0.9864], ["S", 0.8514, 0.8581, 0.1131], ["Mo", 0.3513, 0.5246, 0.05], ["S", 0.0177, 0.1906, 0.9871], ["S", 0.0171, 0.1905, 0.1139], ["Mo", 0.5168, 0.8568, 0.0499], ["S", 0.1842, 0.525, 0.9877], ["S", 0.1841, 0.5244, 0.1137], ["Mo", 0.5176, 0.3569, 0.0502], ["S", 0.1848, 0.0246, 0.9869], ["S", 0.1835, 0.0241, 0.1138], ["Mo", 0.6837, 0.6901, 0.0501], ["S", 0.3507, 0.3573, 0.9868], ["S", 0.3512, 0.359, 0.1134], ["Mo", 0.8506, 0.0238, 0.05], ["S", 0.5172, 0.6906, 0.9863], ["S", 0.5168, 0.6908, 0.1133], ["Mo", 0.6837, 0.19, 0.05], ["S", 0.35, 0.8578, 0.9869], ["S", 0.3508, 0.8576, 0.1139], ["Mo", 0.85, 0.5233, 0.0499], ["S", 0.5173, 0.1899, 0.9869], ["S", 0.5182, 0.1911, 0.1137], ["Mo", 0.0175, 0.8575, 0.0499], ["S", 0.6836, 0.5234, 0.9864], ["S", 0.6839, 0.5232, 0.1134], ["Mo", 0.0167, 0.3568, 0.0506], ["S", 0.6837, 0.0237, 0.9867], ["S", 0.6837, 0.0238, 0.1135], ["O", 0.4978, 0.1797, 0.7185], ["O", 0.1139, 0.7852, 0.844], ["O", 0.376, 0.9379, 0.7914], ["Ta", 0.3673, 0.7508, 0.4159], ["O", 0.7431, 0.7145, 0.4988], ["O", 0.8337, 0.2495, 0.4881], ["Ta", 0.2523, 0.9936, 0.3592], ["Ta", 0.3123, 0.6189, 0.5522], ["N", 0.9098, 0.2697, 0.5958], ["O", 0.4778, 0.6095, 0.5385], ["Ta", 0.2752, 0.5404, 0.6996], ["O", 0.1318, 0.8648, 0.7288], ["O", 0.6855, 0.6923, 0.2088], ["N", 0.0086, 0.6507, 0.6327], ["O", 0.6523, 0.0584, 0.5644], ["Ta", 0.4979, 0.2888, 0.6578], ["O", 0.0651, 0.2647, 0.7738], ["O", 0.1693, 0.3066, 0.6522], ["N", 0.5516, 0.1906, 0.6087], ["N", 0.8869, 0.7788, 0.6811], ["Ta", 0.1742, 0.2226, 0.7235], ["O", 0.1699, 0.1071, 0.3487], ["O", 0.8277, 0.5176, 0.8636], ["O", 0.5587, 0.3892, 0.5004], ["O", 0.2838, 0.6859, 0.4881], ["O", 0.8862, 0.7539, 0.395], ["O", 0.1685, 0.6407, 0.3962], ["O", 0.8219, 0.9077, 0.2918], ["Ta", 0.3226, 0.0164, 0.7372], ["O", 0.0681, 0.4539, 0.6991], ["O", 0.0822, 0.2847, 0.4518], ["O", 0.4938, 0.3797, 0.3168], ["O", 0.8033, 0.177, 0.706], ["Ta", 0.4332, 0.4751, 0.3649], ["Ta", 0.0047, 0.4657, 0.6283], ["Ta", 0.1503, 0.9153, 0.5017], ["O", 0.3474, 0.2158, 0.2179], ["Ta", 0.7338, 0.1938, 0.6336], ["O", 0.2337, 0.3948, 0.3445], ["O", 0.9588, 0.2045, 0.3342], ["O", 0.7946, 0.2698, 0.8221], ["O", 0.2917, 0.1766, 0.6581], ["O", 0.0667, 0.5594, 0.8036], ["O", 0.3172, 0.4171, 0.7382], ["O", 0.7708, 0.5843, 0.3005], ["O", 0.3569, 0.7256, 0.3231], ["O", 0.2213, 0.5793, 0.6248], ["O", 0.4035, 0.9345, 0.3835], ["Ta", 0.2508, 0.266, 0.5866], ["Ta", 0.6781, 0.4311, 0.3508], ["O", 0.3393, 0.3121, 0.4199], ["O", 0.3091, 0.9404, 0.6581], ["O", 0.6421, 0.0143, 0.2998], ["O", 0.4573, 0.631, 0.6632], ["O", 0.6727, 0.828, 0.7156], ["Ta", 0.5661, 0.104, 0.3423], ["O", 0.6104, 0.5238, 0.4006], ["N", 0.2597, 0.025, 0.4396], ["O", 0.0322, 0.1486, 0.5584], ["Ta", 0.0692, 0.8328, 0.6521], ["O", 0.4252, 0.6204, 0.4098], ["O", 0.6956, 0.0952, 0.3992], ["Ta", 0.6529, 0.0649, 0.4836], ["O", 0.2845, 0.1635, 0.5303], ["O", 0.8605, 0.7733, 0.799], ["O", 0.047, 0.9166, 0.5823], ["Ta", 0.8016, 0.565, 0.6736], ["Ta", 0.7055, 0.7088, 0.2789], ["O", 0.8505, 0.4883, 0.3938], ["Ta", 0.0108, 0.6668, 0.4035], ["Ta", 0.8124, 0.8411, 0.4342], ["N", 0.4414, 0.7995, 0.5887], ["N", 0.0543, 0.7334, 0.4756], ["O", 0.2561, 0.1349, 0.7654], ["O", 0.3239, 0.6992, 0.8718], ["Ta", 0.8709, 0.1925, 0.7757], ["Ta", 0.8988, 0.958, 0.5513], ["O", 0.7485, 0.8663, 0.6032], ["O", 0.6877, 0.2827, 0.3121], ["O", 0.8598, 0.5574, 0.7453], ["O", 0.5218, 0.1237, 0.4907], ["Ta", 0.9328, 0.6441, 0.8149], ["O", 0.7257, 0.5785, 0.5973], ["O", 0.6056, 0.4661, 0.6918], ["O", 0.9869, 0.9384, 0.4858], ["O", 0.787, 0.9761, 0.4966], ["Ta", 0.109, 0.2279, 0.3814], ["O", 0.93, 0.0293, 0.4011], ["Ta", 0.44, 0.9768, 0.5971], ["O", 0.8215, 0.0123, 0.7938], ["Ta", 0.4214, 0.2191, 0.4621], ["O", 0.682, 0.8431, 0.3859], ["O", 0.1126, 0.8139, 0.3454], ["N", 0.7997, 0.3906, 0.651], ["O", 0.5215, 0.6296, 0.307], ["O", 0.5223, 0.8799, 0.4641], ["O", 0.2319, 0.4019, 0.5464], ["O", 0.0505, 0.3844, 0.8758], ["Ta", 0.6131, 0.5535, 0.539], ["Ta", 0.0051, 0.3109, 0.5208], ["Ta", 0.8499, 0.8802, 0.7419], ["O", 0.5791, 0.9873, 0.6621], ["O", 0.0028, 0.0478, 0.7096], ["O", 0.3103, 0.6813, 0.748], ["Ta", 0.7944, 0.022, 0.3431], ["O", 0.5381, 0.2381, 0.3976], ["Ta", 0.251, 0.7394, 0.8168], ["O", 0.4452, 0.3898, 0.5972], ["O", 0.2868, 0.915, 0.5503], ["O", 0.0689, 0.4982, 0.5438], ["Ta", 0.5841, 0.8198, 0.6443], ["O", 0.396, 0.0717, 0.3048], ["H", 0.3941, 0.2926, 0.2433], ["H", 0.425, 0.6978, 0.3099], ["H", 0.3588, 0.1438, 0.2354], ["H", 0.265, 0.6449, 0.3171], ["H", 0.0532, 0.4846, 0.8308], ["H", 0.7928, 0.3517, 0.8382], ["H", 0.9811, 0.3719, 0.9029], ["H", 0.1402, 0.4413, 0.8937]]}, "structure_after_r2scan": {"lattice_angstrom": [[11.0, 0.0, 0.0], [-5.5, 9.526, 0.0], [0.0, 0.0, 24.493]], "sites_fractional": [["Mo", 0.1828, 0.6927, 0.0446], ["S", 0.85, 0.3586, 0.9808], ["S", 0.8491, 0.3588, 0.1081], ["Mo", 0.3495, 0.026, 0.045], ["S", 0.0164, 0.6927, 0.9807], ["S", 0.0158, 0.6923, 0.1083], ["Mo", 0.1833, 0.1926, 0.0451], ["S", 0.8494, 0.8588, 0.9808], ["S", 0.8497, 0.859, 0.1083], ["Mo", 0.3501, 0.5259, 0.0444], ["S", 0.0169, 0.1921, 0.9813], ["S", 0.0161, 0.192, 0.1088], ["Mo", 0.5159, 0.8588, 0.0443], ["S", 0.1831, 0.5258, 0.9813], ["S", 0.1835, 0.5261, 0.1084], ["Mo", 0.5164, 0.3591, 0.0446], ["S", 0.1832, 0.0263, 0.981], ["S", 0.1826, 0.0255, 0.1087], ["Mo", 0.6827, 0.6921, 0.0447], ["S", 0.3494, 0.3587, 0.9808], ["S", 0.3504, 0.3603, 0.1084], ["Mo", 0.8496, 0.0255, 0.0446], ["S", 0.5166, 0.6923, 0.9806], ["S", 0.5158, 0.6925, 0.1081], ["Mo", 0.6826, 0.1918, 0.0444], ["S", 0.3493, 0.8602, 0.9811], ["S", 0.3496, 0.8589, 0.1085], ["Mo", 0.8496, 0.5258, 0.0442], ["S", 0.5159, 0.1921, 0.9809], ["S", 0.5168, 0.1926, 0.1085], ["Mo", 0.0164, 0.8593, 0.0445], ["S", 0.6824, 0.5257, 0.9808], ["S", 0.6833, 0.5252, 0.1081], ["Mo", 0.0165, 0.3587, 0.045], ["S", 0.683, 0.0253, 0.9806], ["S", 0.6825, 0.0253, 0.1082], ["O", 0.512, 0.192, 0.7192], ["O", 0.1144, 0.7961, 0.8472], ["O", 0.3869, 0.9534, 0.7933], ["Ta", 0.3679, 0.7424, 0.4171], ["O", 0.7318, 0.6991, 0.4971], ["O", 0.8273, 0.2456, 0.4905], ["Ta", 0.2468, 0.9886, 0.3652], ["Ta", 0.3199, 0.627, 0.5534], ["N", 0.9153, 0.2777, 0.5975], ["O", 0.4807, 0.6115, 0.5409], ["Ta", 0.2853, 0.5574, 0.7014], ["O", 0.1492, 0.8614, 0.7305], ["O", 0.6715, 0.6746, 0.2093], ["N", 0.016, 0.6583, 0.6352], ["O", 0.6665, 0.0603, 0.5689], ["Ta", 0.5075, 0.2983, 0.659], ["O", 0.0773, 0.2744, 0.774], ["O", 0.1571, 0.2914, 0.6511], ["N", 0.5635, 0.2032, 0.6098], ["N", 0.8965, 0.7871, 0.6846], ["Ta", 0.1821, 0.2288, 0.7239], ["O", 0.1612, 0.1, 0.357], ["O", 0.8304, 0.525, 0.8663], ["O", 0.5678, 0.379, 0.5067], ["O", 0.2812, 0.6822, 0.4882], ["O", 0.8851, 0.7483, 0.3952], ["O", 0.1696, 0.6355, 0.3956], ["O", 0.8096, 0.8939, 0.2912], ["Ta", 0.3359, 0.0266, 0.7365], ["O", 0.0784, 0.4624, 0.7003], ["O", 0.0745, 0.2831, 0.4516], ["O", 0.4908, 0.3599, 0.3254], ["O", 0.8174, 0.1777, 0.7072], ["Ta", 0.43, 0.4588, 0.3716], ["Ta", 0.0109, 0.4741, 0.63], ["Ta", 0.1424, 0.9031, 0.505], ["O", 0.3314, 0.2231, 0.2237], ["Ta", 0.7408, 0.2013, 0.637], ["O", 0.2331, 0.3786, 0.3496], ["O", 0.9438, 0.1912, 0.333], ["O", 0.7761, 0.2697, 0.8146], ["O", 0.3027, 0.1884, 0.66], ["O", 0.0707, 0.5734, 0.803], ["O", 0.3259, 0.4264, 0.7335], ["O", 0.7655, 0.572, 0.3009], ["O", 0.3794, 0.7301, 0.3268], ["O", 0.2279, 0.5814, 0.6254], ["O", 0.396, 0.9264, 0.3878], ["Ta", 0.2507, 0.2702, 0.5879], ["Ta", 0.6825, 0.4287, 0.3537], ["O", 0.354, 0.3098, 0.4303], ["O", 0.3173, 0.9592, 0.6557], ["O", 0.631, 0.0055, 0.3038], ["O", 0.4665, 0.6504, 0.6634], ["O", 0.6832, 0.8483, 0.714], ["Ta", 0.5605, 0.097, 0.3482], ["O", 0.6161, 0.5207, 0.404], ["N", 0.2585, 0.0186, 0.4454], ["O", 0.0318, 0.1538, 0.5552], ["Ta", 0.0784, 0.8407, 0.655], ["O", 0.4205, 0.6065, 0.4131], ["O", 0.691, 0.0828, 0.4033], ["Ta", 0.6556, 0.0546, 0.4869], ["O", 0.2882, 0.1588, 0.5366], ["O", 0.8589, 0.7799, 0.8011], ["O", 0.0448, 0.9205, 0.5837], ["Ta", 0.8094, 0.5743, 0.6766], ["Ta", 0.6949, 0.6932, 0.2786], ["O", 0.8544, 0.4827, 0.3957], ["Ta", 0.0126, 0.6625, 0.4038], ["Ta", 0.8009, 0.8248, 0.4348], ["N", 0.4475, 0.8118, 0.5865], ["N", 0.0505, 0.7235, 0.4764], ["O", 0.2638, 0.1396, 0.765], ["O", 0.3258, 0.7096, 0.8706], ["Ta", 0.882, 0.2061, 0.7783], ["Ta", 0.9032, 0.9619, 0.5523], ["O", 0.7544, 0.8698, 0.6036], ["O", 0.6865, 0.2745, 0.3186], ["O", 0.8602, 0.5651, 0.7485], ["O", 0.5025, 0.0882, 0.5083], ["Ta", 0.9341, 0.6533, 0.8185], ["O", 0.7318, 0.5803, 0.5986], ["O", 0.6124, 0.4781, 0.6918], ["O", 0.9765, 0.9241, 0.4871], ["O", 0.7806, 0.9679, 0.4967], ["Ta", 0.0873, 0.2161, 0.3819], ["O", 0.9159, 0.0171, 0.4027], ["Ta", 0.4461, 0.9915, 0.5908], ["O", 0.8321, 0.0254, 0.7963], ["Ta", 0.4237, 0.2094, 0.47], ["O", 0.6705, 0.8246, 0.3845], ["O", 0.1119, 0.8104, 0.3463], ["N", 0.8108, 0.3976, 0.6568], ["O", 0.5121, 0.6056, 0.3095], ["O", 0.5237, 0.871, 0.4649], ["O", 0.2324, 0.4046, 0.5467], ["O", 0.0215, 0.3618, 0.8642], ["Ta", 0.6101, 0.5448, 0.5427], ["Ta", 0.0036, 0.3169, 0.5224], ["Ta", 0.8536, 0.8911, 0.7449], ["O", 0.5757, 0.9975, 0.6622], ["O", 0.0132, 0.0491, 0.7124], ["O", 0.3165, 0.696, 0.7495], ["Ta", 0.7817, 0.0048, 0.3431], ["O", 0.543, 0.2222, 0.4091], ["Ta", 0.2544, 0.7564, 0.8176], ["O", 0.4463, 0.3972, 0.5983], ["O", 0.2663, 0.8937, 0.5562], ["O", 0.0701, 0.5042, 0.5451], ["Ta", 0.5915, 0.837, 0.6434], ["O", 0.3927, 0.0744, 0.3123], ["H", 0.3773, 0.3104, 0.2436], ["H", 0.4325, 0.6796, 0.3164], ["H", 0.3546, 0.1631, 0.2447], ["H", 0.2855, 0.679, 0.3117], ["H", 0.055, 0.4935, 0.8273], ["H", 0.7804, 0.3484, 0.8351], ["H", 0.9684, 0.3613, 0.8959], ["H", 0.1119, 0.3824, 0.8785]]}, "definitions": "The barrier for holes is the channel's valence edge less the insulator's, and that for electrons is the insulator's conduction edge less the channel's. By our own rule, the glass's valence edge passes over one filled level for every 20 anions, which in oxides usually puts it 0.2 to 0.7 eV under the highest, and with nitrogen can put it further. Its conduction edge passes over up to as many empty levels that are spread over fewer than ten atoms.", "run_times": ["r²SCAN and HSE06 on the channel in our DFT code, 2 runs (3 to 12 atoms): 8 to 30 s each on 16 vCPUs (AMD EPYC, Intel Xeon).", "melt, quench and vibrations of the glass with PET-MAD, 6 runs (98 atoms): 808 to 2,066 s each on 4 vCPUs (AMD EPYC, Intel Xeon).", "r²SCAN relaxation of the glass in our DFT code, 6 runs (98 atoms): 106 to 384 s each on 16 vCPUs (AMD EPYC).", "levels of the glass in our DFT code, once with HSE06 and twice with dielectric-dependent PBE0, 6 runs (98 atoms): 179 to 394 s each on 16 vCPUs (AMD EPYC).", "melt and quench of the film with PET-MAD, 16 runs (120 atoms): 1,098 to 4,220 s each on 4 vCPUs (AMD EPYC, Intel Xeon).", "relaxation of the sheet on the film with PET-MAD and D3, 16 runs (156 atoms): 363 to 611 s each on 4 vCPUs (AMD EPYC, Intel Xeon).", "r²SCAN+rVV10 relaxation of the stack in our DFT code, 16 runs (156 atoms): 63 to 130 s each on 16 vCPUs (AMD EPYC, Intel Xeon)."]}